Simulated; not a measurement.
{"formula": "WMo3Se2S6", "space_group": "P-6m2", "property": "lattice thermal conductivity", "of": {"temperature_K": 300}, "method": {"name": "the phonons' Boltzmann equation with three-phonon, four-phonon and isotope scattering, and wave-like tunnelling between branches, on forces from r²SCAN+rVV10", "program": "The DFT code, phono3py 4.13 and FourPhonon 1.3, with our own scripts for the force constants", "known_error": "In our test of r²SCAN+rVV10 near 300 K on 14 crystals of layers or chains, and none of molecules, it was typically a factor of 1.4 from the measured value, and mostly too high."}, "notes": ["W and Mo are ordered here on sites with like surroundings, over which a real sample may mix them at random. The conductivity is the ordered model's. Scattering by disorder is left out, so the disordered alloy's may be several times lower, above all where it mixes unlike masses.", "The conductivity is a mean over directions, for the perfect lattice as it is at 0 K, whether or not that survives to this temperature.", "The force constants were fitted to the forces in 90 randomly displaced supercells, with Born charges found by perturbation theory with r²SCAN.", "Across weak bonds the value is the least sure: in three layered crystals, other random supercells moved it by 11 to 24%, and the ratio of the best direction to the worst by up to 37%.", "The strongest bonds set the cubic forces' share, which says little of a loosely held atom.", "The carriers' medians are weighted by the heat that each mode carries, and that of the free path needn't be the product of the other two. These medians follow whichever modes still carry the heat, so more scattering can raise them.", "The carriers' speed along a direction is only its part that way, and the figures that name no direction are of the mean.", "Branches are counted from the lowest at each wavevector.", "The phonons' mesh has 675 wavevectors, and a listed mode's share of the heat is that of all its equivalent wavevectors together. The modes nearest Γ also stand for the longer waves that the mesh misses, so their shares, and those of the lowest frequencies, depend on the mesh.", "The grains' walls are taken to scatter every phonon. The values by axis within one grain include tunnelling.", "An element's sites are numbered in the order in which the structure lists them.", "Wavevectors q are in the reciprocal axes of the conventional cell.", "The values leave out spin–orbit coupling."], "caution": "Some of these results are doubtful; see the notes after them.", "structure": {"cell": {"a": 3.203, "c": 25.239}, "sites": [["W", "1a", 0, 0, 0], ["Mo", "1b", 0, 0, 0.5], ["Mo", "2h", "1/3", "2/3", 0.2459], ["Se", "2h", "1/3", "2/3", 0.4329], ["S", "2g", 0, 0, 0.1846], ["S", "2g", 0, 0, 0.3072], ["S", "2h", "1/3", "2/3", 0.0615]], "relaxed_in": "r²SCAN+rVV10", "starting_structure": "a calculated one from the Alexandria database"}, "values": {"conductivity_W_per_m_K": 68, "conductivity_by_axis_W_per_m_K": {"a": 100, "b": 100, "c": 1.4}, "isotopically_pure_conductivity_W_per_m_K": 84, "conductivity_in_100_nm_grains_W_per_m_K": 24, "conductivity_by_axis_within_one_100_nm_grain_W_per_m_K": {"a": 36, "b": 36, "c": 0.43}, "frequency_below_which_heat_is_carried_in_100_nm_grains_cm-1": {"50%": 113, "90%": 169}, "percent_of_heat_by_the_lowest_three_branches_in_100_nm_grains": 23, "lattice_thermal_diffusivity_mm2_per_s": 36, "isochoric_heat_capacity_MJ_per_m3_K": 1.91, "heat_carriers": {"median_free_path_nm": 210, "median_speed_km_per_s": 3.2, "median_lifetime_ps": 46, "percent_of_heat_capacity_that_carries_half_the_heat": 5.1}, "heat_carriers_along_the_best_direction": {"median_speed_km_per_s": 2.7, "median_lifetime_ps": 46, "percent_of_heat_capacity_that_carries_half_the_heat": 3.1}, "heat_carriers_along_the_worst_direction": {"median_speed_km_per_s": 1.5, "median_lifetime_ps": 82, "percent_of_heat_capacity_that_carries_half_the_heat": 0.1}, "frequency_below_which_heat_is_carried_cm-1": {"50%": 99, "90%": 149}, "percent_of_heat_by_frequency_cm-1": {"0 to 40": 7, "40 to 60": 15, "60 to 80": 12, "80 to 100": 16, "100 to 120": 18, "120 to 140": 17, "140 to 160": 7, "160 to 180": 4, "over 180": 3}, "percent_of_heat_by_branch": {"1": 6, "2": 10, "3": 7, "4": 9, "5": 6, "6": 11, "7 to 36": 51}, "modes_that_carry_the_most_heat": [{"branch": 10, "at": "q = (2/15, 1/15, 1/3)", "equivalent_wavevectors": 24, "frequency_cm-1": 110, "speed_km_per_s": 3.7, "lifetime_ps": 77, "percent_of_heat": 1.9}, {"branch": 10, "at": "q = (1/15, 1/15, 1/3)", "equivalent_wavevectors": 12, "frequency_cm-1": 78, "speed_km_per_s": 4.7, "lifetime_ps": 93, "percent_of_heat": 1.6}, {"branch": 9, "at": "q = (1/15, 0, 1/3)", "equivalent_wavevectors": 12, "frequency_cm-1": 48, "speed_km_per_s": 4.3, "lifetime_ps": 70, "percent_of_heat": 1.6}, {"branch": 8, "at": "q = (1/15, 0, 0)", "equivalent_wavevectors": 6, "frequency_cm-1": 48, "speed_km_per_s": 5.4, "lifetime_ps": 92, "percent_of_heat": 1.6}, {"branch": 10, "at": "q = (2/15, 0, 1/3)", "equivalent_wavevectors": 12, "frequency_cm-1": 89, "speed_km_per_s": 4.5, "lifetime_ps": 110, "percent_of_heat": 1.5}, {"branch": 6, "at": "q = (1/5, 2/15, 1/3)", "equivalent_wavevectors": 24, "frequency_cm-1": 114, "speed_km_per_s": 2.7, "lifetime_ps": 140, "percent_of_heat": 1.3}, {"branch": 10, "at": "q = (1/15, 0, 1/3)", "equivalent_wavevectors": 12, "frequency_cm-1": 49, "speed_km_per_s": 5.0, "lifetime_ps": 70, "percent_of_heat": 1.3}, {"branch": 3, "at": "q = (1/15, 0, 1/3)", "equivalent_wavevectors": 12, "frequency_cm-1": 31, "speed_km_per_s": 3.5, "lifetime_ps": 100, "percent_of_heat": 1.1}], "heat_capacity_weighted_anharmonic_linewidth_percent_of_frequency": 0.21, "cubic_forces_at_classical_thermal_displacements_percent_of_harmonic": 12, "four_phonon_percent_of_heat_carrying_phonons_scattering": 3, "tunnelling_percent_of_conductivity": 0}, "ground_state": {"method": "r²SCAN+rVV10", "program": "dft", "energy_above_hull_meV_per_atom": 10, "magnetic_order": "none"}, "notes_on_the_results": {"notes": ["The conductivity would be 5% higher without four-phonon scattering, and 25% lower in the relaxation-time approximation.", "Our own correction for the longest sound waves, which phono3py's mesh samples poorly, gives 3% of the conductivity.", "By the fitted force constants, the lowest optical mode at Γ is 17 cm⁻¹, moving the atoms mostly perpendicular to c, with 39% of its kinetic energy on W, 29% on Se, 18% on Mo (18% on Mo1) and 14% on S (14% on S3); and the lowest mode of the waves that double the cell, at A, is 10 cm⁻¹, moving the atoms mostly perpendicular to c, with 46% of its kinetic energy on Mo (24% on Mo1 and 22% on Mo2), 40% on Se and 15% on S. Under 40 cm⁻¹ the fit can be off by tens of cm⁻¹, and can hide a weak instability. A mode can be low because its atoms are heavy, so these shares needn't show which atom is held most loosely.", "In its harmonic spectrum, by frozen waves, a mode at Γ or on the zone's boundary is too soft, beside the calculation's noise, to be sure of its frequency or that it's real.", "The remaining notes are on the crystal's structure and ground state.", "The crystal's relaxation began in space group P3m1 with 12 atoms in the primitive cell, and ended within 0.03 Å of the higher symmetry of space group P-6m2.", "At its size, the gap in r²SCAN+rVV10 is typically 20 to 40% too narrow, by our tests, and can be under half the real one."]}, "run_times": {"this_property": ["Drawing of randomly displaced supercells: 1 s on 4 vCPUs (Intel Xeon).", "r²SCAN+rVV10 single point, 94 runs: from 6 s (36 atoms, 10 k-points) to 82 s (60 atoms, 10 k-points) on 16 vCPUs, summing to 22 min.", "r²SCAN DFPT permittivity and Born charges with their ground state (12 atoms, 200 k-points, further k-points of its own for the field's response): 38 s on 16 vCPUs (AMD EPYC).", "phono3py and FourPhonon, phonon Boltzmann transport with three-phonon scattering and randomly sampled four-phonon processes, after a fit of force constants to given forces (12 atoms, 675 three-phonon q-points): 4.1 min on 16 vCPUs (AMD EPYC).", "Together these used 7.3 vCPU-hours."]}}